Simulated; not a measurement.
{"property": "adsorption energy", "adsorbate": "NH2", "adsorbate_name": "amino radical", "adsorbate_formula": "H2N", "surface": "a free monolayer of WSe₂", "series": ["Adsorption of the radicals CH3, NH2, OH and F on a free monolayer of WSe₂, changing the element", "Adsorption of NH2 on layered materials, changing the material"], "definition": "The energy of the slab with one adsorbate, less those of the relaxed clean slab and the free adsorbate, so that a negative one means binding. It has no zero-point, thermal or spin–orbit term.", "method": "Plane-wave PAW DFT, with a dipole correction and Gaussian smearing of 0.01 eV, extrapolated to none. r²SCAN+rVV10 relaxed the slabs at a cutoff of 570 eV with a shifted 2×2 mesh. rev-vdW-DF2, RPBE-D3, HSE06-D3 and ωB97M-V are self-consistent single points on those structures, at 510 eV (570 for ωB97M-V). D3 is the dftd3 library's, with zero damping for RPBE and Becke–Johnson damping for HSE06. The free adsorbate is in a box, at Γ. The DFT code's cutoffs are the middle of a smooth edge, and its single points have its search for lower electronic states. Its runs with the adsorbate are spin-polarised, with the total moment held.", "slab": "The sheet has the bulk crystal's lattice, and one atom is held so that it can't drift. Its cell has 32 Se and 16 W, and one adsorbate on one side, which is 0.66 per nm².", "search": "The learned potential PET-MAD with D3 proposed poses from 80 starts and 24 further moves. DFT took a few steps in 3 trials, and went on to relax 3. The search was for the whole molecule, and didn't look for its reactions, whose products may lie much lower. Starts were put in contact, so a barrier may lie between the gas and a structure here.", "known_errors": "Against 9 measured energies of hydrocarbons, N₂ and CO on graphite or graphene, r²SCAN+rVV10 passed our check. It missed them by 0.01 eV on average (3% of their mean), and changes between like cases by 0.02 eV (7%). The other methods' errors in the energies were 6% in rev-vdW-DF2 and 6% in RPBE-D3. None of those adsorbates was a radical or a reactive fragment, so this case counts as unchecked. In 76 adsorptions of molecules on silicon and, less often, its oxide and nitride, mostly weak ones, the mean differences from our values corrected to CCSD(T) were 8% (0.05 eV) for r²SCAN+rVV10, 10% for rev-vdW-DF2, 12% for ωB97M-V, 15% for RPBE-D3 and 17% for HSE06-D3. In 70 random cases, two searches that were at least as thorough as this one differed by over 0.05 eV in five (by up to 1.2 eV, or about 50%), and in a sixth only one of them found a minimum with the molecule whole. So a lower structure is missed in a few per cent or more. In 25 cases, 1.3 to 2 times the area moved the energy by 0.02 eV on average (1%), and 0.19 at most. In 27 cases on nine crystalline faces, a slab half as thick again moved it by 0.01 eV on average (1%) and 0.08 at most, but on rutile TiO₂(110) the thickness moved it by up to 0.3 eV (12%).", "adsorption_energy_eV": {"r²SCAN+rVV10": -0.2, "rev-vdW-DF2": -0.26, "RPBE-D3": -0.24, "HSE06-D3": -0.23, "ωB97M-V": -0.18}, "agreement": "The 5 functionals agree on the sign. They span 0.08 eV, or 40% of r²SCAN+rVV10's value.", "in_r²SCAN+rVV10": {"geometry": {"about": "A bond here is a distance within 0.4 Å of the sum of two covalent radii, or 0.3 Å with H.", "binding": "No atom of it is within bonding distance of the surface, and it has no ordinary hydrogen bond.", "pair_that_comes_nearest_to_a_bond_ang": {"adsorbate N to surface Se": 2.87}, "height_of_its_lowest_N_over_the_outermost_Se_ang": 2.57, "its_most_changed_bonds_free_and_adsorbed_ang": {"N–H": [[1.026, 1.027], [1.026, 1.027]]}, "largest_move_in_the_slab_but_for_H_ang": {"Se": 0.01}, "shortest_distance_to_its_periodic_images_ang": 11.59}, "parts_of_the_energy_eV": {"straining_the_slab": 0.0, "straining_the_adsorbate": 0.0, "joining_the_two_in_those_shapes": -0.2}, "rVV10's_term_within_the_whole_eV": -0.1, "bader_charges_e": {"net_on_the_adsorbate's_atoms": -0.05}, "dipole_of_the_free_adsorbate_debye": 1.77, "shift_of_the_vacuum_level_on_adsorption_eV": -0.13, "moments_muB": {"free_adsorbate": 1.0, "clean_slab": 0.0, "slab_with_the_adsorbate": 1.0, "of_which_on_the_adsorbate_by_hirshfeld": 0.89}, "vibrations": {"about": "Harmonic and unscaled. The slab is fixed. Modes against the surface are rough, and those under 100 cm⁻¹ aren't listed.", "free_per_cm": [3455, 3361, 1531], "adsorbed_per_cm": [3448, 3350, 1521, 415, 340], "change_of_zero_point_energy_on_adsorption_eV": 0.06}, "structure": {"about": "In Å, from the slab's nearest atom, with z along the outward normal.", "cell_ang": [[13.2, 0.0, 0.0], [-6.6, 11.431, 0.0], [0.0, 0.0, 20.0]], "adsorbate": ["N 1.08 -0.63 2.58", "H 0.19 -1.06 2.86", "H 0.97 0.35 2.87"], "nearest_atoms_of_the_slab": ["Se 0.00 0.00 0.00", "Se 1.65 -2.86 0.01", "Se 3.31 0.00 0.01", "Se -1.65 -2.86 0.01", "Se 1.65 2.86 0.01", "W 0.01 -1.91 -1.65", "W 1.66 0.95 -1.65", "Se -3.30 0.00 0.01", "Se -1.65 2.86 0.01", "W 3.30 -1.90 -1.65"]}}, "orbital_levels_from_the_vacuum_eV": {"about": "A thin slab's edges differ from a thick crystal's, and may be those of either face. An empty level within 1.2 eV of the vacuum is left out.", "r²SCAN+rVV10": {"clean_slab_over_the_whole_zone": {"highest_filled": -5.35, "lowest_empty": -3.65}, "free_adsorbate": {"highest_filled": -7.51, "lowest_empty": -3.56}, "clean_slab_on_the_mesh": {"highest_filled": -5.4, "lowest_empty": -3.58}, "with_the_adsorbate_on_the_mesh": {"highest_filled": -5.27, "lowest_empty": -3.76, "shares_of_those_on_the_adsorbate": [0.0, 0.69]}}, "HSE06": {"clean_slab_over_the_whole_zone": {"highest_filled": -5.48, "lowest_empty": -3.44}, "free_adsorbate": {"highest_filled": -8.4, "lowest_empty": -3.23}, "clean_slab_on_the_mesh": {"highest_filled": -5.54, "lowest_empty": -3.36}, "with_the_adsorbate_on_the_mesh": {"highest_filled": -5.4, "lowest_empty": -3.43, "shares_of_those_on_the_adsorbate": [0.0, 0.62]}}}, "runs_below": "They are those on the slab with its adsorbate, and any that ran out of memory. The references' had like inputs, and are left out with their warnings. The first steps were stopped after six on purpose, which the DFT code can call a failure.", "run_times": ["search for poses with the learned potential PET-MAD-S 1.6.0 and D3 (51 atoms): 159 s on 16 vCPUs (Intel Xeon).", "r²SCAN+rVV10 first steps from several poses in the DFT code (51 atoms): 585 s on 8 vCPUs (AMD EPYC).", "r²SCAN+rVV10 relaxation, 3 runs (51 atoms): 367 to 713 s each on 8 vCPUs (AMD EPYC).", "r²SCAN+rVV10 forces at displaced structures, for vibrations, in the DFT code (51 atoms): 2,418 s on 8 vCPUs (AMD EPYC).", "r²SCAN+rVV10 single point, 2 runs (51 atoms): 523 to 840 s each on 8 vCPUs (AMD EPYC, Intel Xeon).", "rev-vdW-DF2 and RPBE single points (51 atoms): 379 s on 8 vCPUs (AMD EPYC).", "HSE06 single point (51 atoms): 34 s on one H200.", "ωB97M-V single point (51 atoms): 140 s on one H200."]}